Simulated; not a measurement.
{"formula": "ZnMn2F6", "space_group": "P4_2/mnm", "property": "infrared spectrum", "method": {"name": "r²SCAN+U (U = 1.7 eV on Mn), from the harmonic vibrations at Γ and the Born charges, with those charges from Berry phases, and with the electronic permittivity in HSE06", "program": "dft", "known_error": "In our tests of r²SCAN on 200 measured infrared and Raman lines of 41 crystals, half of the frequencies were within 1.6% and nine in ten within 7%, soft ones worst, but no intensity was compared with a measurement; none of those tests was on a magnet."}, "notes": ["In our tests HSE06's electronic permittivity was 5% below the measured one in MnO, and 7 to 25% below PBEsol+U's in four oxides.", "By symmetry, the optical modes are 4A1g + 2B1g + 4B2g + 6Eg, seen in Raman spectra alone; 4A2u + 8Eu, seen in infrared spectra alone; and A1u + 2A2g + 5B1u + B2u, seen in neither.", "Only a few kinds of bond are examined in naming a mode's motion, so it may also stretch others.", "The lines are at their harmonic, transverse frequencies. Stability away from Γ wasn't calculated. Intensities are areas, averaged over directions and for a mole of the formula as it's written. A relative one has the largest as 100, and is null where symmetry forbids the line. Brackets give the direction of the field that is absorbed. Only the main shares of the kinetic energy are given.", "The remaining notes are on the crystal's structure and ground state.", "In our tests on five chlorides and bromides, the gap in r²SCAN with a U was up to 1.5 eV too narrow. We have tested no fluoride, whose gap may be several eV too narrow.", "r²SCAN+U can choose the wrong magnetic order, or give one to a crystal that really has none."], "caution": "Some of these results are doubtful; see the notes after them.", "structure": {"cell": {"a": 4.827, "c": 9.751}, "sites": [["Zn", "2a", 0, 0, 0], ["Mn", "4e", 0, 0, 0.3337], ["F", "4f", 0.2968, 0.2968, 0], ["F", "8j", 0.3077, 0.3077, 0.3392]], "relaxed_in": "r²SCAN+U (U = 1.7 eV on Mn)", "starting_structure": "a calculated one from the Alexandria database"}, "values": {"infrared_active_lines": 12, "strongest_line_cm-1": 368, "its_intensity_km_per_mol": 910, "total_intensity_km_per_mol": 2189, "highest_polar_longitudinal_frequency_cm-1": 501, "lines": [{"frequency_cm-1": 52, "symmetry": "B1g", "relative_intensity": null, "raman_active": true, "kinetic_energy": "F 100%"}, {"frequency_cm-1": 85, "symmetry": "Eg", "relative_intensity": null, "raman_active": true, "kinetic_energy": "Mn 83%, F 17%"}, {"frequency_cm-1": 88, "symmetry": "Eu (⊥ c)", "relative_intensity": 0, "raman_active": false, "kinetic_energy": "Zn 54%, Mn 24%, F 22%"}, {"frequency_cm-1": 108, "symmetry": "A2g", "relative_intensity": null, "raman_active": false, "kinetic_energy": "F 100%"}, {"frequency_cm-1": 118, "symmetry": "B1u", "relative_intensity": null, "raman_active": false, "kinetic_energy": "Mn 50%, Zn 29%, F 21%"}, {"frequency_cm-1": 124, "symmetry": "A1u", "relative_intensity": null, "raman_active": false, "kinetic_energy": "F 100%"}, {"frequency_cm-1": 140, "symmetry": "Eg", "relative_intensity": null, "raman_active": true, "kinetic_energy": "F 90%"}, {"frequency_cm-1": 144, "symmetry": "Eu (⊥ c)", "relative_intensity": 11, "raman_active": false, "kinetic_energy": "F 76%, Mn 20%"}, {"frequency_cm-1": 160, "symmetry": "Eu (⊥ c)", "relative_intensity": 37, "raman_active": false, "kinetic_energy": "F 78%"}, {"frequency_cm-1": 185, "symmetry": "B2u", "relative_intensity": null, "raman_active": false, "kinetic_energy": "F 100%"}, {"frequency_cm-1": 196, "symmetry": "B1u", "relative_intensity": null, "raman_active": false, "kinetic_energy": "Zn 46%, F 30%, Mn 23%"}, {"frequency_cm-1": 200, "symmetry": "Eu (⊥ c)", "relative_intensity": 0, "raman_active": false, "kinetic_energy": "Zn 57%, Mn 23%, F 20%"}, {"frequency_cm-1": 201, "symmetry": "Eg", "relative_intensity": null, "raman_active": true, "kinetic_energy": "Mn 75%, F 25%"}, {"frequency_cm-1": 206, "symmetry": "B2g", "relative_intensity": null, "raman_active": true, "kinetic_energy": "Mn 68%, F 32%"}, {"frequency_cm-1": 208, "symmetry": "B1g", "relative_intensity": null, "raman_active": true, "kinetic_energy": "F 100%"}, {"frequency_cm-1": 231, "symmetry": "A2g", "relative_intensity": null, "raman_active": false, "kinetic_energy": "F 100%"}, {"frequency_cm-1": 236, "symmetry": "A2u (∥ c)", "relative_intensity": 0, "raman_active": false, "kinetic_energy": "Zn 63%, Mn 28%"}, {"frequency_cm-1": 236, "symmetry": "A1g", "relative_intensity": null, "raman_active": true, "kinetic_energy": "Mn 84%, F 16%"}, {"frequency_cm-1": 239, "symmetry": "Eg", "relative_intensity": null, "raman_active": true, "kinetic_energy": "F 99%"}, {"frequency_cm-1": 252, "symmetry": "Eu (⊥ c)", "relative_intensity": 2, "raman_active": false, "kinetic_energy": "Mn 63%, Zn 33%"}, {"frequency_cm-1": 290, "symmetry": "A2u (∥ c)", "relative_intensity": 86, "raman_active": false, "kinetic_energy": "F 60%, Mn 32%", "motion": "stretches Mn–F"}, {"frequency_cm-1": 293, "symmetry": "Eg", "relative_intensity": null, "raman_active": true, "kinetic_energy": "F 88%", "motion": "stretches Mn–F"}, {"frequency_cm-1": 299, "symmetry": "Eu (⊥ c)", "relative_intensity": 0, "raman_active": false, "kinetic_energy": "F 92%", "motion": "stretches Mn–F and Zn–F"}, {"frequency_cm-1": 322, "symmetry": "A1g", "relative_intensity": null, "raman_active": true, "kinetic_energy": "F 91%", "motion": "stretches Zn–F and Mn–F"}, {"frequency_cm-1": 326, "symmetry": "B2g", "relative_intensity": null, "raman_active": true, "kinetic_energy": "F 99%", "motion": "stretches Zn–F and Mn–F"}, {"frequency_cm-1": 335, "symmetry": "B1u", "relative_intensity": null, "raman_active": false, "kinetic_energy": "F 80%", "motion": "stretches Mn–F"}, {"frequency_cm-1": 340, "symmetry": "A2u (∥ c)", "relative_intensity": 0, "raman_active": false, "kinetic_energy": "F 94%", "motion": "stretches Mn–F and Zn–F"}, {"frequency_cm-1": 345, "symmetry": "A1g", "relative_intensity": null, "raman_active": true, "kinetic_energy": "F 95%", "motion": "stretches Mn–F"}, {"frequency_cm-1": 351, "symmetry": "Eg", "relative_intensity": null, "raman_active": true, "kinetic_energy": "F 80%, Mn 20%", "motion": "stretches Mn–F"}, {"frequency_cm-1": 357, "symmetry": "Eu (⊥ c)", "relative_intensity": 3, "raman_active": false, "kinetic_energy": "F 85%", "motion": "stretches Mn–F and Zn–F"}, {"frequency_cm-1": 364, "symmetry": "B1u", "relative_intensity": null, "raman_active": false, "kinetic_energy": "F 95%", "motion": "stretches Mn–F"}, {"frequency_cm-1": 368, "symmetry": "Eu (⊥ c)", "relative_intensity": 100, "raman_active": false, "kinetic_energy": "F 85%", "motion": "stretches Mn–F and Zn–F"}, {"frequency_cm-1": 449, "symmetry": "B1u", "relative_intensity": null, "raman_active": false, "kinetic_energy": "F 74%, Zn 16%", "motion": "stretches Zn–F and Mn–F"}, {"frequency_cm-1": 453, "symmetry": "B2g", "relative_intensity": null, "raman_active": true, "kinetic_energy": "F 69%, Mn 31%", "motion": "stretches Mn–F"}, {"frequency_cm-1": 458, "symmetry": "A2u (∥ c)", "relative_intensity": 0, "raman_active": false, "kinetic_energy": "F 98%", "motion": "stretches Mn–F"}, {"frequency_cm-1": 465, "symmetry": "A1g", "relative_intensity": null, "raman_active": true, "kinetic_energy": "F 98%", "motion": "stretches Zn–F and Mn–F"}, {"frequency_cm-1": 491, "symmetry": "B2g", "relative_intensity": null, "raman_active": true, "kinetic_energy": "F 99%", "motion": "stretches Mn–F and Zn–F"}]}, "ground_state": {"method": "r²SCAN+U", "program": "dft", "energy_above_hull_meV_per_atom": 3, "magnetic_order": "antiferromagnetic"}, "notes_on_the_results": {"notes": ["The second strongest line, at 290 cm⁻¹, is 86% as strong as the strongest, so a small error could make them change places.", "The Born charges, as means over directions and each element's atoms, are 2.29 for Zn, 2.35 for Mn and −1.16 for F. A line's dipole needn't follow from the mean Born charges, since their principal values run from −1.55 to −0.70 for F."]}, "run_times": {"this_property": ["r²SCAN+U finite-difference Γ-point phonons with their ground state (18 atoms, 75 k-points, spin-polarised): 3.3 min on 16 vCPUs (AMD EPYC).", "r²SCAN+U single point with Berry-phase polarisation, 3 runs (18 atoms, 75 k-points, spin-polarised): 20 to 28 s each on 4 vCPUs (AMD EPYC), summing to 75 s.", "r²SCAN+U single point with Berry-phase polarisation, 10 runs (18 atoms, 75 k-points, spin-polarised): 11 to 26 s each on 16 vCPUs (AMD EPYC), summing to 2.6 min.", "HSE06 single point (18 atoms, 18 k-points, spin-polarised): 26 s on 16 vCPUs (Intel Xeon).", "HSE06 DFPT permittivity and Born charges with their ground state (18 atoms, 18 k-points, further k-points of its own for the field's response, spin-polarised): 3.6 min on 16 vCPUs (AMD EPYC).", "Together these used 2.7 vCPU-hours."]}}